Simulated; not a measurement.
{"formula": "MgPt5Zn2", "space_group": "I4/mmm", "property": "electric field gradients and quadrupole couplings", "method": {"name": "r²SCAN", "program": "dft", "known_error": "These runs use's own PAW data, which differ from the ground state's."}, "notes": ["The gradients are for atoms at rest. Vzz is the tensor's principal value of largest size. A coupling is the size of eQVzz/h, for the isotope's tabulated quadrupole moment Q (Stone, IAEA, INDC(NDS)-0833, 2021). A site's number counts its element's sites in the structure's order.", "Spin–orbit coupling is left out, which can move the gradients at and beside Pt. In our tests it moved some heavy elements' by next to nothing, and Bi's in Bi₂Se₃ by over half."], "caution": "Some of these results are doubtful; see the notes after them.", "values": {"sites": {"Mg": {"Vzz_1e21_V_per_m2": -0.2, "asymmetry": 0.0, "isotope": "25Mg", "quadrupole_coupling_size_MHz": 0.973, "highest_NQR_line_MHz": 0.292}, "Pt1": {"Vzz_1e21_V_per_m2": -7.03, "asymmetry": 0.0, "Vzz_axis": "along c"}, "Pt2": {"Vzz_1e21_V_per_m2": 11.5, "asymmetry": 0.75, "Vzz_axis": "along c"}, "Zn": {"Vzz_1e21_V_per_m2": -1.72, "asymmetry": 0.0, "isotope": "67Zn", "quadrupole_coupling_size_MHz": 5.07, "highest_NQR_line_MHz": 1.52}}}, "structure": {"cell": {"a": 4.03, "c": 14.505}, "sites": [["Mg", "2a", 0, 0, 0], ["Pt", "2b", 0, 0, 0.5], ["Pt", "8g", 0, 0.5, 0.1335], ["Zn", "4e", 0, 0, 0.2491]], "relaxed_in": "r²SCAN", "starting_structure": "a calculated one from the Alexandria database"}, "ground_state": {"method": "r²SCAN", "program": "dft", "energy_above_hull_meV_per_atom": 24, "magnetic_order": "none"}, "notes_on_the_results": {"notes": ["By Löwdin's projections in the DFT code, Pt1's d orbitals hold 9.17 electrons, and dxy + dx²−y² − (dxz + dyz)/2 − dz² is +0.10, with z along the axis of Vzz; Pt2's d orbitals hold 9.26 electrons, and dxy + dx²−y² − (dxz + dyz)/2 − dz² is −0.07, with z along the axis of Vzz. These counts move charge from anions to cations, so they compare only between sites with like neighbours, and to about 0.03 electron. A positive imbalance makes Vzz more positive, but uneven p orbitals, which aren't counted, often outweigh it.", "The gradient at Pt1 and Pt2 is what is left of large parts that cancel.", "At Mg and Zn, a coarser mesh of k-points may change the gradient by up to a quarter, or by 0.04 × 10²¹ V/m² where it is small.", "We haven't compared a gradient at Pt1 and Pt2 with measurement, so the known error doesn't cover it."]}, "run_times": {"this_property": ["r²SCAN single point with electric field gradients (8 atoms, 3,200 k-points): 70 s on 4 vCPUs (Intel Xeon).", "r²SCAN single point with electric field gradients on a coarser k-mesh as a check (8 atoms, 1,728 k-points): 57 s on 4 vCPUs (Intel Xeon).", "r²SCAN single point (8 atoms, 800 k-points): 17 s on 4 vCPUs (AMD EPYC).", "Together these used 9.6 vCPU-minutes."]}}